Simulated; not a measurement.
{"formula": "La3NiIr", "space_group": "C2/m", "property": "Mössbauer parameters", "of": {"nucleus": "193Ir"}, "method": {"name": "r²SCAN", "program": "dft", "known_error": "These runs use's own PAW data, which differ from the ground state's."}, "notes": ["Spin–orbit coupling is left out, which can move the gradients at and beside Ir. In our tests it moved some heavy elements' by next to nothing, and Bi's in Bi₂Se₃ by over half."], "structure": {"cell": {"a": 14.397, "b": 4.308, "c": 9.794, "beta": 105.37}, "sites": [["La", "4i", 0.0428, 0, 0.3007], ["La", "4i", 0.3171, 0, 0.3757], ["La", "4i", 0.358, 0, 0.9995], ["Ni", "4i", 0.3219, 0, 0.6885], ["Ir", "4i", 0.1635, 0, 0.8103]], "relaxed_in": "r²SCAN", "starting_structure": "a calculated one from the Alexandria database"}, "values": {"sites": {"Ir": {"isomer_shift_mm_per_s": 3.43, "quadrupole_splitting_mm_per_s": -2.86, "Vzz_1e21_V_per_m2": -17.9, "asymmetry": 0.48, "Vzz_axis": "towards a neighbouring Ni"}}}, "ground_state": {"method": "r²SCAN", "program": "dft", "energy_above_hull_meV_per_atom": 49, "magnetic_order": "none"}, "notes_on_the_results": {"notes": ["The parameters are for atoms at rest. Velocities are for the γ ray of 73 keV. The splitting has the sign of eQVzz, for the ground level's tabulated quadrupole moment Q of +751 mb (Stone, IAEA, INDC(NDS)-0833, 2021).", "By Löwdin's projections in the DFT code, Ir's d orbitals hold 8.11 electrons, and dxy + dx²−y² − (dxz + dyz)/2 − dz² is +0.01, with z along the axis of Vzz. These counts move charge from anions to cations, so they compare only between sites with like neighbours, and to about 0.03 electron. A positive imbalance makes Vzz more positive, but uneven p orbitals, which aren't counted, often outweigh it.", "The isomer shift is against Ir metal, from the density at the nucleus by a straight line that is fitted to the measured shifts of 7 sites. So few sites make the known error itself unsure, and five of them are complex ions, which we calculated in salts of our own choice."]}, "run_times": {"this_property": ["r²SCAN single point with electric field gradients (10 atoms, 1,620 k-points): 2.7 min on 16 vCPUs (Intel Xeon).", "r²SCAN single point with electric field gradients on a coarser k-mesh as a check (10 atoms, 768 k-points): 2.5 min on 4 vCPUs (Intel Xeon).", "r²SCAN single point (10 atoms, 375 k-points): 31 s on 16 vCPUs (AMD EPYC).", "Together these used 62 vCPU-minutes."]}}